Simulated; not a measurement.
{"formula": "Li2MnV(PO4)2F2", "space_group": "P-1", "property": "orbital make-up of the electronic states", "method": {"name": "r²SCAN+U (U = 1.7 eV on Mn and 1 eV on V), with Löwdin's projections of the states", "program": "our DFT code", "known_error": "In our tests on eleven compounds of Cr to Ni, VASP's U, which acts on other orbitals than our DFT code's, gave the d states 1 to 9 points more of the valence edge, in one made the lowest empty state another band's, and moved the d states' centre up by up to 0.4 eV and the anion's p down by up to 0.6 in the five where those were compared, while another choice of orbitals often changes a share by 10 to 60% of itself."}, "notes": ["Our DFT code projects the states on free atoms' orbitals, made orthogonal by Löwdin's method, and our own script averages over energy, so counts and shares are approximate.", "A shell's centre is the mean energy of the middle 80% of its filled states, over all its element's atoms, and its marks are the means around their 10% and 90% points. Its count includes its share of the bonds, so a formally empty shell has one too.", "What a shell has below the lowest energy that is counted, as in the 2s bands of N, O and F, is left out, so its count can be short.", "Energies are from the valence-band top, and states are counted down to −12 eV. A shell may have gaps between its marks, so its centre is a mean and needn't be a level. Weight in a distant band can pull a mark far out, and the centre too.", "The U lowers the filled states of the shell that it acts on and raises the empty ones, so these figures depend on its size.", "The shares of the highest filled and the lowest empty state are means over any states that are degenerate with them. Those within 0.3 eV can differ, since a flatter band nearby can outweigh that state.", "The rest of the states lies in shells that aren't named, such as most elements' outer s, or in no orbital, as between the atoms. Most metals' empty p shells aren't projected on, so their neighbours' counts and shares take in part of that weight.", "The remaining notes are on the crystal's structure and ground state.", "In our tests on oxides, the gap in r²SCAN with a U missed measured ones by 0.5 eV on average, and was about as often too wide as too narrow.", "r²SCAN+U can choose the wrong magnetic order, or give one to a crystal that really has none."], "caution": "The crystal's structure or ground state is in some doubt; see the notes after the results.", "values": {"filled_shells": {"Mn 3d": {"electrons_per_atom": 4.8, "centre_eV": -4.45, "lower_mark_eV": -7.2, "upper_mark_eV": -1.8}, "V 3d": {"electrons_per_atom": 3.0, "centre_eV": -2.46, "lower_mark_eV": -6.9, "upper_mark_eV": -0.1}, "P 3p": {"electrons_per_atom": 1.0, "centre_eV": -6.74, "lower_mark_eV": -7.7, "upper_mark_eV": -4.0}, "O 2p": {"electrons_per_atom": 5.1, "centre_eV": -4.46, "lower_mark_eV": -7.9, "upper_mark_eV": -2.2}, "F 2p": {"electrons_per_atom": 5.7, "centre_eV": -5.38, "lower_mark_eV": -6.6, "upper_mark_eV": -3.7}}, "shares_within_0.3_eV_of_the_valence_band_top_percent": {"V 3d": 74, "O 2p": 20, "F 2p": 2, "Mn 3d": 2, "P 3p": 1, "the rest": 2}, "shares_within_0.3_eV_of_the_conduction_band_bottom_percent": {"Mn 3d": 55, "O 2p": 31, "V 3d": 3, "P 3p": 1, "the rest": 9}, "shares_of_the_highest_filled_state_percent": {"V 3d": 71, "O 2p": 25, "F 2p": 1, "the rest": 2}, "shares_of_the_lowest_empty_state_percent": {"Mn 3d": 55, "O 2p": 29, "V 3d": 5, "P 3p": 2, "the rest": 9}}, "structure": {"cell": {"a": 5.18, "b": 5.229, "c": 7.31, "alpha": 109.87, "beta": 104.66, "gamma": 98.18}, "sites": [["Li", "2i", 0.4147, 0.0679, 0.6843], ["Mn", "1a", 0, 0, 0], ["V", "1h", 0.5, 0.5, 0.5], ["P", "2i", 0.0484, 0.3718, 0.7361], ["O", "2i", 0.1334, 0.6748, 0.8925], ["O", "2i", 0.1432, 0.1699, 0.838], ["O", "2i", 0.2077, 0.336, 0.5814], ["O", "2i", 0.2647, 0.7274, 0.3794], ["F", "2i", 0.3875, 0.1761, 0.2457]], "relaxed_in": "r²SCAN+U (U = 1.7 eV on Mn and 1 eV on V)", "starting_structure": "a calculated one from the Materials Project"}, "ground_state": {"method": "r²SCAN+U", "program": "our DFT code", "energy_above_hull_meV_per_atom": 8, "magnetic_order": "antiferromagnetic"}, "notes_on_the_results": {"notes": ["The remaining notes are on the crystal's structure and ground state.", "The electrons with a U may settle in several states, and this is the lowest that a search found in this cell."]}, "run_times": {"this_property": ["Our DFT code, r²SCAN+U single point with density of states (32 atoms, 90 k-points, 648-point k-mesh for the density of states, spin-polarised): 2.8 min on 16 vCPUs (Intel Xeon)."]}}